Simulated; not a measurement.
{"what": "The passage of one Au atom through graphene with a trivacancy.", "series": ["Metals through graphene with a trivacancy (the metal changes)", "Au through openings in graphene (the opening changes)"], "method": "Plane-wave PAW DFT in our DFT code, with a smooth cutoff about 420 eV, Gaussian smearing of 0.05 eV, a dipole correction and a search for lower electronic states at each minimum and top. Structures, and every value that names no other method, are from r²SCAN+rVV10 on a shifted 2×2 k-mesh, at its own lattice constant. The values of HSE06+rVV10, rev-vdW-DF2, RPBE are single points at those structures, and not their own minima or saddles. HSE06's rVV10 has our DFT code's own fitted damping. RPBE has no dispersion. Each value under energies includes the change that r²SCAN+rVV10 gave on a shifted 4×4 k-mesh. The periodic cell is neutral, with one guest, and the sheet free-standing, with no substrate, metal film or field. Energies are static, with no zero-point or thermal terms, and with collinear spin and no spin–orbit coupling.", "search": "The learned potential PET-MAD-S 1.6 proposed the structures: it dropped the atom on up to ten spots of each face (or of one, where they're alike) and put it at 16 random places in the sheet, all within 2.9 Å of the defect's middle. The minima and tops given here were then relaxed in r²SCAN+rVV10, with every atom free and the cell fixed, the tops by a climbing elastic band. The atom was also dropped into the widest channel in r²SCAN+rVV10 itself. The path is the lowest over all those hops, which may be joined through copies by symmetry. Hops that looked far lower than the highest weren't climbed. No path was tried on which the atom stays behind in place of one of the sheet's, so a lower route may exist.", "lab_check": "The barriers are unchecked, as we found no measured one for a metal's passage through a known opening. Against related measurements, mostly on supported sheets or bulk crystals, r²SCAN+rVV10 missed two of our marks. Taking a top under the free atom's energy plus 0.3 eV as passable, it gave 4 of 5 reported outcomes (3 of them inferred with DFT's help), but not the only one that was blocked, Au at bilayer silica. For K on graphene it gave a binding 46% (0.46 eV) stronger, and a height just over 7% lower, than those on graphite, against marks of 25% and 7%. It met our marks on 6 bond lengths in graphene's holes (1.2% off on average; 4 are EXAFS fits of N-doped carbon powders) and on adatoms' sites and magnetism (5 of 6 right, but not Co's site).", "known_errors": "The search can miss a lower path or minimum. A second one, with other random starts and twice the effort, moved 5 of 58 random cases' barriers by over 0.1 eV: one down by 0.4 eV (53%), and four up by 8 to 14%. Another learned potential led DFT to a barrier over 0.1 eV lower in 2 of 27 (by 4 to 5%), and to such a deeper minimum in 1 of 28 (by 7% of its binding). Cells about twice as large moved 10 barriers by 0.05 eV on average (1.5% of their mean, but 45% of the smallest), and their binding energies by up to 7%, though the cases that depend most on the k-mesh weren't among them. In 4 cases VASP, on the same structures, differed by up to 0.02 eV in the barrier (at most 8%) and up to 0.13 eV in the binding energy (29% of that one).", "definitions": "A minimum counts if the guest has pulled none of the sheet's atoms from its place and lies within 3.7 Å of the defect's axis, or else only where no other was found. A landing is the lowest such one that an atom dropped from that side relaxed into, which can lie within the sheet, or at which the proposed paths stopped at over 0.5 Å from the middle on that side, if the way from there has the same top. A barrier is the path's top over that landing, so it leaves out the energy to get away again afterwards. The binding energy is the free atom's and the empty sheet's, less that of the deepest minimum that counts, which needn't lie on the path. A height is over the sheet's middle plane, as that lies about the atom. The solid metal is fcc Au.", "empty_sheet": {"cell": "C69", "unstrained_lattice_constant_A": 2.455, "faces_are_alike": true, "widest_straight_channel_radius_to_the_nuclei_A": 1.91, "buckling_A": 0.0, "cell_moment_muB": {"r²SCAN+rVV10": 1.0, "HSE06+rVV10": 1.0, "rev-vdW-DF2": 1.0, "RPBE": 1.0}, "about_the_moments": "On the finer k-mesh r²SCAN+rVV10 gives the cell 0.5 μB, so these moments, and the splitting of any levels, come partly from the coarser one.", "work_function_of_the_upper_face_eV": 4.8, "about": "This is the lowest form that was found from starts near the plain cut. One whose atoms have hopped to other sites could be lower.", "largest_move_as_the_opening_relaxed_A": 0.47}, "free_atom_moment_muB": {"r²SCAN+rVV10": 1.0, "HSE06+rVV10": 1.0, "rev-vdW-DF2": 1.0, "RPBE": 1.0}, "outcome": "From above the atom relaxes as far as it does from below, so no barrier was found on the way in. What holds it back is the depth of its minimum. In r²SCAN+rVV10 the opening holds the atom 4.6 eV more tightly than the perfect sheet does, so getting away costs more than passing.", "energies": {"barrier_from_above_eV": {"r²SCAN+rVV10": 0.0}, "binding_energy_eV": {"r²SCAN+rVV10": 5.12, "HSE06+rVV10": 5.12, "rev-vdW-DF2": 4.31, "RPBE": 3.01}, "deepest_minimum_over_the_solid_metal_eV": {"r²SCAN+rVV10": -1.31}, "deepest_minimum_over_an_adatom_on_the_perfect_sheet_eV": {"r²SCAN+rVV10": -4.62, "HSE06+rVV10": -4.81, "rev-vdW-DF2": -3.94, "RPBE": -3.22}}, "agreement": {"binding_energy": "The 4 functionals span 2.11 eV (41% of r²SCAN+rVV10's value), and agree on the sign."}, "landing_from_above": {"height_A": -0.0, "nearest_neighbours_A": {"C": [1.95, 1.99, 1.99]}, "guest_hirshfeld_moment_muB": 0.04, "guest_bader_charge_e": 0.53, "sheet_bonds_opened": ["C–C from 1.81 to 2.39 Å", "C–C from 1.84 to 2.69 Å"], "largest_move_of_a_sheet_atom_A": 0.54, "cell_moment_muB": {"r²SCAN+rVV10": 1.0, "HSE06+rVV10": 1.0, "rev-vdW-DF2": 0.99, "RPBE": 1.0}, "work_function_of_the_upper_face_eV": 4.36}, "deepest_minimum": {"height_A": 0.08, "nearest_neighbours_A": {"C": [1.94, 2.02, 2.04, 2.31]}, "guest_hirshfeld_moment_muB": 0.03, "guest_bader_charge_e": 0.56, "sheet_bonds_opened": ["C–C from 1.81 to 2.62 Å", "C–C from 1.84 to 2.70 Å"], "largest_move_of_a_sheet_atom_A": 0.65, "cell_moment_muB": {"r²SCAN+rVV10": 1.0, "HSE06+rVV10": 1.0, "rev-vdW-DF2": 1.0, "RPBE": 1.0}, "work_function_of_the_upper_face_eV": 4.51}, "structures": {"about": "Cartesian positions in Å, from r²SCAN+rVV10, of the guest and of 24 of the sheet's atoms about its way.", "cell": [[14.728, 0.0, 0.0], [-7.364, 12.755, 0.0], [0.0, 0.0, 14.0]], "empty": ["C -1.23 2.19 0.00", "C 0.00 1.60 0.00", "C -1.24 3.63 0.00", "C 1.39 -1.63 0.00", "C 2.46 -2.60 0.00", "C 2.37 -0.11 0.00", "C 3.69 -0.62 0.00", "C 1.23 2.19 0.00", "C 2.40 1.37 0.00", "C 0.00 4.33 0.00", "C 1.24 3.63 0.00", "C 3.74 -2.02 0.00", "C 3.64 2.16 0.00", "C -3.69 -0.61 0.00", "C -2.44 -4.03 0.00", "C -1.20 -4.69 0.00", "C -3.74 -2.02 0.00", "C -2.46 -2.60 0.00", "C -2.38 -0.10 0.00", "C -3.65 2.17 0.00", "C -2.40 1.37 0.00", "C 0.00 -3.87 0.00", "C -1.38 -1.64 0.00", "C 0.00 -2.23 0.00"], "landing_from_above": ["Au -0.54 -0.28 -0.01", "C -1.25 2.37 -0.03", "C -0.06 1.65 -0.03", "C -1.25 3.76 -0.03", "C 1.27 -2.00 0.02", "C 2.46 -2.68 0.01", "C 2.45 0.08 0.01", "C 3.66 -0.60 0.01", "C 1.17 2.28 -0.01", "C 2.37 1.48 0.00", "C 0.00 4.43 -0.02", "C 1.21 3.70 -0.01", "C 3.71 -2.01 0.01", "C 3.63 2.21 0.00", "C -3.62 -0.54 -0.01", "C -2.44 -4.14 0.02", "C -1.22 -4.85 0.02", "C -3.64 -1.97 0.00", "C -2.42 -2.72 0.02", "C -2.46 0.25 -0.02", "C -3.71 2.31 -0.03", "C -2.49 1.64 -0.03", "C 0.03 -4.17 0.02", "C -1.18 -2.12 0.02", "C 0.04 -2.76 0.03"], "deepest_minimum": ["Au -0.49 -0.37 0.14", "C -1.22 2.35 0.01", "C -0.02 1.62 0.03", "C -1.23 3.74 -0.03", "C 1.13 -2.02 0.14", "C 2.39 -2.66 0.06", "C 2.51 0.20 -0.06", "C 3.67 -0.55 -0.01", "C 1.19 2.29 -0.02", "C 2.44 1.56 -0.03", "C 0.00 4.43 -0.04", "C 1.21 3.71 -0.04", "C 3.65 -1.97 0.02", "C 3.68 2.27 -0.02", "C -3.60 -0.54 0.08", "C -2.46 -4.16 0.02", "C -1.24 -4.89 -0.01", "C -3.64 -1.98 0.08", "C -2.44 -2.75 0.09", "C -2.42 0.24 0.09", "C -3.69 2.30 0.01", "C -2.46 1.62 0.04", "C 0.00 -4.24 0.01", "C -1.19 -2.17 0.16", "C 0.00 -2.87 0.11"]}, "run_times": ["relaxation with r²SCAN+rVV10 in our DFT code (2 atoms): 4 s on 8 vCPUs (AMD EPYC).", "starting structures, relaxed by the learned potential PET-MAD-S 1.6 (69 atoms): 50 s on 4 vCPUs (AMD EPYC).", "r²SCAN+rVV10 relaxations in our DFT code, with searches for lower electronic states, 22 runs (69 to 70 atoms): 84 to 907 s each on 16 vCPUs (AMD EPYC, Intel Xeon).", "a search for resting places and paths, by the learned potential PET-MAD-S 1.6 (70 atoms): 185 s on 8 vCPUs (AMD EPYC).", "single points in our DFT code, with searches for lower electronic states, by r²SCAN+rVV10, rev-vdW-DF2, RPBE, 4 runs (1 to 70 atoms): 47 to 422 s each on 16 vCPUs (AMD EPYC, Intel Xeon).", "HSE06+rVV10 single point in our DFT code, started from r²SCAN+rVV10's, with searches for lower electronic states, 4 runs (1 to 70 atoms): 10 to 43 s each on one H200.", "r²SCAN+rVV10 relaxation of the solid metal in our DFT code (1 atoms): 17 s on 8 vCPUs (AMD EPYC)."]}